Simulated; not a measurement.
{"formula": "HfZrCuZn", "space_group": "P4mm", "property": "orbital make-up of the electronic states", "method": {"name": "r²SCAN, with Löwdin's projections of the states", "program": "our DFT code", "known_error": "In our tests on 61 crystals, our DFT code and VASP agreed within 0.05 eV on a centre and 1 point on a share nine times in ten, but another choice of orbitals often changes a share by 10 to 60% of itself, and typically moves a centre by 0.1 eV, or by 0.3 for an early metal's d and 0.7 for a metal's p."}, "notes": ["Our DFT code projects the states on free atoms' orbitals, made orthogonal by Löwdin's method, and our own script averages over energy, so counts and shares are approximate.", "A shell's centre is the mean energy of the middle 80% of its filled states, over all its element's atoms, and its marks are the means around their 10% and 90% points. Its count includes its share of the bonds, so a formally empty shell has one too.", "In our tests against measurement (in arXiv:1505.05245 and arXiv:2007.11150), r²SCAN put the d states of Zn and Cd 1.6 to 3.2 eV too high.", "Energies are from the Fermi level, and states are counted down to −12 eV, or −17 for Hf 5d, Zr 4d and Zn 3d. A shell may have gaps between its marks, so its centre is a mean and needn't be a level. Weight in a distant band can pull a mark far out, and the centre too.", "Densities of states are of both spins, and are converged to about 5%, except beside narrow peaks and in dips. Those at the Fermi level are averaged over about 0.1 eV, so beside a steep edge they take in its tail.", "The rest of the states lies in shells that aren't named, such as most elements' outer s, or in no orbital, as between the atoms. Most metals' empty p shells aren't projected on, so their neighbours' counts and shares take in part of that weight.", "These states are calculated without spin–orbit coupling, which would split Hf 5d."], "caution": "The crystal's structure or ground state is in some doubt; see the notes after the results.", "values": {"filled_shells": {"Hf 5d": {"electrons_per_atom": 3.4, "centre_eV": -2.13, "lower_mark_eV": -5.0, "upper_mark_eV": -0.3}, "Zr 4d": {"electrons_per_atom": 3.4, "centre_eV": -1.67, "lower_mark_eV": -4.5, "upper_mark_eV": -0.2}, "Cu 3d": {"electrons_per_atom": 9.6, "centre_eV": -3.39, "lower_mark_eV": -4.0, "upper_mark_eV": -2.5}, "Zn 3d": {"electrons_per_atom": 9.9, "centre_eV": -7.27, "lower_mark_eV": -7.4, "upper_mark_eV": -7.1}}, "states_at_the_fermi_level_per_eV_per_atom": 0.71, "mean_states_per_eV_per_atom_in_ranges_from_the_fermi_level": {"−1.5 to 0 eV": 0.79, "−0.3 to 0 eV": 1.1, "0 to 0.3 eV": 0.59, "0 to 1.5 eV": 0.62}, "shares_at_the_fermi_level_percent": {"Zr 4d": 42, "Hf 5d": 32, "Cu 3d": 7, "Zn 3d": 1, "the rest": 18}, "states_at_the_fermi_level_per_eV_per_atom_of_its_element": {"Hf 5d": 0.92, "Zr 4d": 1.19, "Cu 3d": 0.2, "Zn 3d": 0.018}}, "structure": {"cell": {"a": 3.249, "c": 6.662}, "sites": [["Hf", "1a", 0, 0, 0], ["Zr", "1a", 0, 0, 0.4866], ["Cu", "1b", 0.5, 0.5, 0.223], ["Zn", "1b", 0.5, 0.5, 0.7498]], "relaxed_in": "r²SCAN", "starting_structure": "a calculated one from the Alexandria database"}, "ground_state": {"method": "r²SCAN", "program": "our DFT code", "energy_above_hull_meV_per_atom": 70, "magnetic_order": "ferromagnetic"}, "notes_on_the_results": {"notes": ["Within 1.5 eV of the Fermi level the density of states, per eV and atom and averaged over about 0.1 eV, is highest (1.13) at −0.20 eV. It stays above half of that from −1.88 to +0.38 eV, which reaches beyond those 1.5 eV. Within 1.5 eV of the Fermi level it is lowest (0.40) at +0.65 eV.", "The remaining notes are on the crystal's structure and ground state.", "DFT often gives a metal weak moments that the real one lacks, so this one's may not be real."]}, "run_times": {"this_property": ["Our DFT code, r²SCAN single point with density of states (8 atoms, 396 k-points, 2,000-point k-mesh for the density of states, spin-polarised): 3.0 min on 16 vCPUs (AMD EPYC)."]}}